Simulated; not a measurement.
{"material": "Sr on O-terminated diamond(110)", "family": "contacts to diamond", "design": {"semiconductor": "diamond", "face": "(110)", "contact": "Sr", "termination": "O"}, "name": "Sr on O-terminated diamond(110)", "semiconductor": "diamond", "semiconductor_face": "(110)", "contact": "Sr", "contact_structure": "fcc", "contact_space_group": "Fm-3m", "spin": "none, so any magnetic order is left out", "terminating_element": "O", "segregated_element": null, "method": "Periodic cells of alternating semiconductor and contact, each with two interfaces and its own orientation of the contact, which takes the strain. The learned potential PET-MAD chose each cell's endings and arrangement. Our DFT code then relaxed all but the semiconductor's middle in r²SCAN (PAW, 480 eV). A barrier joins r²SCAN's Fermi level to the bulk's HSE06 band edges through the electrostatic potential in that middle, with spin–orbit coupling in the valence edge. It and the interface energy are means of the cell's two interfaces. The interface energy is against the bulk semiconductor and the strained contact, whose strain energy is the learned potential's, at the chemical potentials given, which are in the middle of any range that is left free, and against the pure element for any added atoms. That with no reservoir has each cell at the potentials that favour it least, of those that the two crystals allow. A relaxation has settled once its forces are under 0.12 eV/Å and the next step promises under 0.03 eV, or once they are under 0.35 eV/Å and two steps have gained under 0.03 eV.", "check_against_measurements": {"summary": "This method failed its comparison with measurements on such contacts. Against published hole barriers of 38 contacts on bare or terminated diamond, it was 0.62 eV off (root mean square), and 0.31 eV too high on average. The difference between two contacts or terminations was 0.66 eV off, which ties with the 0.67 eV of predicting none. Compounds and interface energies are unchecked. That comparison came before terminated faces were made to keep their order, and a rerun of most of those cases was no better. The calculated gap is 5.30 eV, against a measured 5.47 (as quoted by Baumann and Nemanich, Journal of Applied Physics 83, 2072, 1998). So these values are this method's, and aren't known to be a real contact's.", "properties": {}}, "notes": ["with one cell, the barrier is that of the arrangement found, and another search could give a different one", "the interface energy includes the added atoms' binding, against their own gas or crystal, so it can be negative", "every interface is clean and at 0 K; the search lets the outer 3 to 4 Å of each crystal mix, which for a reactive metal can take up most or all of the contact, as that may be only 11 Å thick", "the search is short and can miss the lowest arrangement, and the barriers have no image lowering or band bending", "the k-mesh is shifted to leave out the zone's centre, so states at a band's very edge aren't sampled; a negative barrier means that the Fermi level lies in the band, and its size is rough", "VASP supplied the band edges' small steps from the k-mesh to the true extrema, and the spin–orbit shift", "each face has one terminating atom for each of its outer atoms, and the search favoured arrangements that keep that layer on it under the contact"], "caution": "Some of these results are doubtful; see the notes after them.", "electron_barrier_eV": 1.97, "hole_barrier_eV": 3.32, "hse06_band_gap_eV": 5.3, "interface_energy_J_per_m2": -1.25, "interface_energy_with_no_reservoir_J_per_m2": -1.25, "values_are": "means over the cells", "cells_without_a_result": 0, "barrier_standard_error_eV": 0.52, "barrier_standard_error_is": "from the 0.52 eV by which such a contact's cells usually scatter", "chemical_potentials_against_the_elements_eV": {"C": 0.0, "Sr": 0.0}, "cells": [{"contact_face": "(110)", "contact_strains_percent": [1.1, 1.1], "area_angstrom2": 26.9, "formula": "C84O12Sr5", "electron_barrier_eV": 1.97, "hole_barrier_eV": 3.32, "interface_energy_J_per_m2": -1.25, "k_mesh": [6, 4, 1], "largest_force_eV_per_angstrom": 0.102, "relaxation_settled": true, "thickest_mixed_layer_angstrom": 0.0, "contact_atoms": 5, "contact_atoms_over_3.6_angstrom_from_the_semiconductors": 1, "structure_from_the_learned_potential": {"lattice_angstrom": [[2.518, 3.561, 0.0], [-5.035, 3.561, 0.0], [-1.556, 1.033, 29.774]], "species": ["Sr", "O", "O", "O", "O", "O", "O", "C", "C", "C", "C", "C", "C", "C", "C", "C", "C", "C", "C", "C", "C", "C", "C", "C", "C", "C", "C", "C", "C", "C", "C", "C", "C", "C", "C", "C", "C", "C", "C", "C", "C", "C", "C", "C", "C", "C", "C", "C", "C", "C", "C", "C", "C", "C", "C", "C", "C", "C", "C", "C", "C", "C", "C", "C", "C", "C", "C", "C", "C", "C", "C", "C", "C", "C", "C", "C", "C", "C", "C", "C", "C", "C", "C", "C", "C", "C", "C", "C", "C", "C", "C", "O", "O", "O", "O", "O", "O", "Sr", "Sr", "Sr", "Sr"], "cartesian_positions_angstrom": [[0.63, 4.009, -11.325], [-1.307, 4.421, -9.783], [-4.991, 3.598, -9.786], [-1.625, 1.791, -9.294], [0.364, 2.671, -9.297], [-3.538, 5.363, -9.171], [-2.761, 2.657, -9.166], [-1.248, 4.243, -8.407], [-0.01, 0.214, -8.41], [-1.332, 0.954, -8.122], [0.072, 3.498, -8.118], [-2.534, 3.526, -8.103], [-3.759, 4.494, -8.107], [-2.509, 6.237, -7.003], [-1.264, 5.341, -7.003], [-2.534, 2.668, -6.884], [0.014, 2.654, -6.884], [-3.757, 5.347, -6.884], [-1.273, 1.797, -6.888], [-5.028, 3.566, -5.696], [-1.266, 4.447, -5.698], [0.002, 3.57, -5.651], [-2.527, 3.56, -5.643], [-1.257, 0.888, -5.653], [-3.77, 4.454, -5.646], [-2.516, 6.227, -4.422], [-1.26, 5.343, -4.421], [-0.004, 2.674, -4.395], [-2.518, 2.67, -4.397], [1.257, 1.782, -4.4], [-1.255, 1.78, -4.394], [-2.518, 3.561, -3.147], [-1.259, 4.451, -3.147], [-2.518, 7.121, -3.147], [-3.777, 4.451, -3.147], [0.0, 3.561, -3.147], [-1.259, 0.89, -3.147], [-1.259, 5.341, -1.888], [-2.518, 2.67, -1.888], [-3.777, 5.341, -1.888], [-2.518, 6.231, -1.888], [-1.259, 1.78, -1.888], [0.0, 2.67, -1.888], [-2.518, 3.561, -0.629], [-1.259, 4.451, -0.629], [-2.518, 7.121, -0.629], [-3.777, 4.451, -0.629], [0.0, 3.561, -0.629], [1.259, 4.451, -0.629], [-1.259, 5.341, 0.629], [-2.518, 2.67, 0.629], [-3.777, 5.341, 0.629], [-2.518, 6.231, 0.629], [-1.259, 1.78, 0.629], [0.0, 2.67, 0.629], [-2.518, 3.561, 1.888], [-1.259, 4.451, 1.888], [-2.518, 7.121, 1.888], [-3.777, 4.451, 1.888], [0.0, 3.561, 1.888], [1.259, 4.451, 1.888], [-1.259, 5.341, 3.147], [-2.518, 2.67, 3.147], [-3.777, 5.341, 3.147], [-2.518, 6.231, 3.147], [-1.259, 1.78, 3.147], [0.0, 2.67, 3.147], [1.258, 4.45, 4.396], [-1.257, 4.449, 4.401], [0.003, 3.558, 4.398], [0.0, -0.001, 4.399], [-3.774, 4.45, 4.421], [-2.519, 3.562, 4.419], [-1.265, 5.338, 5.644], [-2.509, 6.233, 5.643], [0.004, 2.667, 5.655], [-1.259, 1.78, 5.653], [-3.765, 5.348, 5.703], [-2.525, 2.661, 5.699], [-1.281, 4.442, 6.881], [-0.015, 3.577, 6.884], [-5.014, 3.567, 6.879], [1.272, 4.43, 6.884], [-3.769, 4.45, 7.003], [-2.521, 3.555, 7.001], [-2.501, 6.264, 8.094], [-1.28, 5.298, 8.099], [-0.074, 2.73, 8.116], [-1.183, 1.719, 8.114], [-2.508, 2.45, 8.403], [1.246, 1.99, 8.401], [-4.788, 3.571, 9.163], [-1.511, 4.433, 9.169], [-0.366, 3.568, 9.284], [-0.894, 0.875, 9.285], [-2.569, 2.632, 9.779], [-3.721, 5.374, 9.779], [-1.886, 5.796, 11.2], [-0.624, 2.216, 11.296], [-3.443, 6.826, 15.001], [0.335, 1.485, 18.586]]}, "structure_relaxed_in_r2scan": {"lattice_angstrom": [[2.518, 3.561, 0.0], [-5.035, 3.561, 0.0], [-1.63, 1.076, 29.857]], "species": ["Sr", "O", "O", "O", "O", "O", "O", "C", "C", "C", "C", "C", "C", "C", "C", "C", "C", "C", "C", "C", "C", "C", "C", "C", "C", "C", "C", "C", "C", "C", "C", "C", "C", "C", "C", "C", "C", "C", "C", "C", "C", "C", "C", "C", "C", "C", "C", "C", "C", "C", "C", "C", "C", "C", "C", "C", "C", "C", "C", "C", "C", "C", "C", "C", "C", "C", "C", "C", "C", "C", "C", "C", "C", "C", "C", "C", "C", "C", "C", "C", "C", "C", "C", "C", "C", "C", "C", "C", "C", "C", "C", "O", "O", "O", "O", "O", "O", "Sr", "Sr", "Sr", "Sr"], "cartesian_positions_angstrom": [[0.618, 4.008, -11.4], [-1.32, 4.427, -9.763], [-4.974, 3.586, -9.768], [-1.622, 1.78, -9.294], [0.362, 2.672, -9.293], [-3.513, 5.349, -9.163], [-2.783, 2.665, -9.165], [-1.252, 4.229, -8.411], [-0.008, 0.222, -8.415], [-1.336, 0.958, -8.13], [0.076, 3.493, -8.129], [-2.537, 3.519, -8.102], [-3.759, 4.492, -8.103], [-2.512, 6.236, -6.997], [-1.267, 5.337, -6.999], [-2.54, 2.662, -6.877], [0.011, 2.654, -6.884], [-3.757, 5.35, -6.878], [-1.272, 1.798, -6.885], [-5.027, 3.567, -5.696], [-1.269, 4.448, -5.696], [-0.002, 3.564, -5.657], [-2.525, 3.559, -5.644], [-1.258, 0.889, -5.657], [-3.769, 4.454, -5.645], [-2.516, 6.23, -4.42], [-1.261, 5.342, -4.418], [-0.002, 2.674, -4.399], [-2.519, 2.669, -4.4], [1.258, 1.782, -4.4], [-1.257, 1.779, -4.399], [-2.518, 3.561, -3.147], [-1.259, 4.451, -3.147], [-2.518, 7.121, -3.147], [-3.777, 4.451, -3.147], [0.0, 3.561, -3.147], [-1.259, 0.89, -3.147], [-1.259, 5.341, -1.888], [-2.518, 2.67, -1.888], [-3.777, 5.341, -1.888], [-2.518, 6.231, -1.888], [-1.259, 1.78, -1.888], [0.0, 2.67, -1.888], [-2.518, 3.561, -0.629], [-1.259, 4.451, -0.629], [-2.518, 7.121, -0.629], [-3.777, 4.451, -0.629], [0.0, 3.561, -0.629], [1.259, 4.451, -0.629], [-1.259, 5.341, 0.629], [-2.518, 2.67, 0.629], [-3.777, 5.341, 0.629], [-2.518, 6.231, 0.629], [-1.259, 1.78, 0.629], [0.0, 2.67, 0.629], [-2.518, 3.561, 1.888], [-1.259, 4.451, 1.888], [-2.518, 7.121, 1.888], [-3.777, 4.451, 1.888], [0.0, 3.561, 1.888], [1.259, 4.451, 1.888], [-1.259, 5.341, 3.147], [-2.518, 2.67, 3.147], [-3.777, 5.341, 3.147], [-2.518, 6.231, 3.147], [-1.259, 1.78, 3.147], [0.0, 2.67, 3.147], [1.258, 4.453, 4.399], [-1.258, 4.449, 4.4], [0.003, 3.557, 4.4], [0.002, 0.002, 4.4], [-3.772, 4.45, 4.42], [-2.519, 3.56, 4.419], [-1.265, 5.338, 5.646], [-2.508, 6.235, 5.645], [0.003, 2.668, 5.658], [-1.259, 1.783, 5.657], [-3.766, 5.346, 5.697], [-2.525, 2.666, 5.697], [-1.277, 4.442, 6.88], [-0.009, 3.576, 6.885], [-5.013, 3.569, 6.88], [1.272, 4.433, 6.885], [-3.768, 4.457, 7.001], [-2.523, 3.554, 7.001], [-2.497, 6.272, 8.106], [-1.277, 5.298, 8.107], [-0.075, 2.736, 8.128], [-1.181, 1.712, 8.129], [-2.51, 2.449, 8.416], [1.254, 1.999, 8.414], [-4.769, 3.564, 9.168], [-1.524, 4.444, 9.168], [-0.358, 3.557, 9.29], [-0.897, 0.889, 9.29], [-2.584, 2.646, 9.769], [-3.709, 5.361, 9.765], [-1.886, 5.77, 11.278], [-0.624, 2.218, 11.369], [-3.468, 6.903, 14.935], [0.26, 1.538, 18.6]]}}], "notes_on_the_results": {"notes": ["in cell 1 the thin contact has sheared, changed its structure or lost its order, as most atoms in its middle have left its crystal's sites, and the interface energy includes what that gained"]}, "run_times": ["structure search with the learned potential PET-MAD (101 atoms): 1,159 s on 16 vCPUs (AMD EPYC).", "r²SCAN relaxation in our DFT code (101 atoms): 76 s on 16 vCPUs (AMD EPYC).", "r²SCAN single point in our DFT code (101 atoms): 105 s on 16 vCPUs (AMD EPYC)."]}